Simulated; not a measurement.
{"formula": "Ti2Rh2SbAs", "space_group": "Pm", "property": "point defect", "of": {"defect": "Ti vacancy", "site": ["Ti", "1b", 0.6268, 0.5, 0.8768]}, "method": {"name": "DD-RSH-CAM supercell at one k-point, with the atoms held where r²SCAN left them after a search in PBEsol, and corrected for its size", "program": "VASP 6.6.1, with our DFT code for the band gap and the permittivities, and pydefect 0.10.1 for the correction"}, "notes": ["Each charge's spin was chosen at a k-point that splits degenerate levels, and in PBEsol unless another came close there, so a higher one may be the true one."], "caution": "Some of these results are doubtful; see the notes after them.", "values": {"host_band_gap_eV": 1.35, "stable_charges": [2, 1, 0, -2, -3, -4], "further_charges_may_be_stable": true, "transition_levels": [{"charges": "+2/+1", "above_valence_band_eV": 0.18, "below_conduction_band_eV": 1.18}, {"charges": "+1/0", "above_valence_band_eV": 0.25, "below_conduction_band_eV": 1.11}, {"charges": "0/-2", "above_valence_band_eV": 0.33, "below_conduction_band_eV": 1.02}, {"charges": "-2/-3", "above_valence_band_eV": 0.43, "below_conduction_band_eV": 0.93}, {"charges": "-3/-4", "above_valence_band_eV": 0.48, "below_conduction_band_eV": 0.88}]}, "structure": {"cell": {"a": 10.365, "b": 4.228, "c": 10.377, "beta": 109.5}, "sites": [["Ti", "1a", 0, 0, 0], ["Ti", "1a", 0.242, 0, 0.7521], ["Ti", "1a", 0.4932, 0, 0.4865], ["Ti", "1a", 0.7484, 0, 0.2462], ["Ti", "1b", 0.1203, 0.5, 0.363], ["Ti", "1b", 0.3678, 0.5, 0.1224], ["Ti", "1b", 0.6268, 0.5, 0.8768], ["Ti", "1b", 0.8684, 0.5, 0.6208], ["Rh", "1a", 0.2417, 0, 0.9986], ["Rh", "1a", 0.4967, 0, 0.7472], ["Rh", "1a", 0.7386, 0, 0.4892], ["Rh", "1a", 0.9984, 0, 0.2416], ["Rh", "1b", 0.1186, 0.5, 0.6287], ["Rh", "1b", 0.3684, 0.5, 0.3623], ["Rh", "1b", 0.6286, 0.5, 0.1279], ["Rh", "1b", 0.8779, 0.5, 0.8781], ["Sb", "1a", 0.4963, 0, 0.9988], ["Sb", "1a", 0.7474, 0, 0.7461], ["Sb", "1a", 0.9955, 0, 0.4949], ["Sb", "1b", 0.3691, 0.5, 0.6189], ["As", "1a", 0.2455, 0, 0.2447], ["As", "1b", 0.1212, 0.5, 0.8745], ["As", "1b", 0.6196, 0.5, 0.3692], ["As", "1b", 0.8733, 0.5, 0.1222]], "relaxed_in": "r²SCAN", "starting_structure": "a calculated one from the Open Quantum Materials Database"}, "ground_state": {"method": "r²SCAN", "program": "our DFT code", "energy_above_hull_meV_per_atom": 18, "magnetic_order": "none"}, "notes_on_the_results": {"notes": ["Charges from +2 to −4 were calculated, in a supercell of 72 atoms whose images lie 10.4 Å apart. There, at one mean-value k-point, away from Γ, VASP relaxed 21 defect structures with PBEsol, and then, with r²SCAN, the best at each charge that the defect held. A relaxation stops, often at its first step in the second functional, once it is predicted to gain under 4 meV more in the first or 8 meV in the second, and that gain is counted. One that runs out of steps may have up to 50 meV left. The size correction (after Kumagai and Oba) uses a static permittivity of 25 to 26 by axis. Of three sites it is on the one that is lowest at a charge of 0, by 0.00 and 0.06 eV in PBEsol. Its other charges were started only there, and on another site its levels may differ. Of the eight sites that Ti has, only three were calculated.", "VASP then ran DD-RSH-CAM on seven of the defect's structures and on the perfect cell, with the atoms held. Those are the states that were stable in r²SCAN or might become so, and the hybrid hasn't tested any other charge. The valence-band top is the perfect cell's highest level, moved by r²SCAN's step from its k-point to the true top, and the gap of 1.4 eV is DD-RSH-CAM's by our DFT code. These values leave out spin–orbit coupling, which narrows the ground state's gap by 0.04 eV. DD-RSH-CAM's share of exact exchange falls from 100% at short range to 6% at long range, which is the inverse of the crystal's electronic permittivity, and is half way between at 0.3 Å. Where a band edge is made of d levels whose shell isn't full, DD-RSH-CAM's gap can be far too wide: by 1 to 3 eV in the monoxides from MnO to NiO (Liu et al., 2020, J. Phys.: Condens. Matter 32, 015502). In our tests it is 0.7 eV too wide in TiO₂, whose shell is empty, and in LiCoO₂, whose cobalt has no moment, it is 6.5 eV where HSE06 gives 4.2.", "As the Fermi level rises through the gap, the defect's charge seems to go from +2 to +1, then 0, then −2, then −3, then −4. (+2/+1) lies 0.18 eV above the valence-band top and 1.18 eV below the conduction-band bottom. (+1/0) lies 0.25 eV above the valence-band top and 1.11 eV below the conduction-band bottom. (0/−2) lies 0.33 eV above the valence-band top and 1.02 eV below the conduction-band bottom. It takes more than one electron at once, but there the charge −1 lies 0.01 eV higher, so near that a negative U isn't shown. (−2/−3) lies 0.43 eV above the valence-band top and 0.93 eV below the conduction-band bottom. (−3/−4) lies 0.48 eV above the valence-band top and 0.88 eV below the conduction-band bottom.", "Counting from the valence-band top, the study from r²SCAN's energies, in HSE06's gap of 1.5 eV, has (+2/+1) at 0.31 eV; (+1/0) at 0.39 eV; (0/−1) at 0.44 eV; (−1/−2) at 0.48 eV; (−2/−3) at 0.55 eV; (−3/−4) at 0.62 eV. That puts (+2/+1) 1.19 eV, (+1/0) 1.11 eV, (0/−1) 1.05 eV, (−1/−2) 1.01 eV, (−2/−3) 0.95 eV and (−3/−4) 0.87 eV below HSE06's conduction-band bottom.", "At a charge of 0, with two unpaired electrons and 43% of the atoms' spin on three Rh and one Ti, its 4 nearest Rh (at first 2.60 to 2.62 Å away) move by under 0.05 Å on average, its nearest As (at first 2.94 Å away) moves about 0.05 Å outwards, and its 5 nearest Sb (at first 3.00 to 3.09 Å away) move by under 0.05 Å on average. At a charge of +1, with one unpaired electron and 32% of the atoms' spin on one Rh, its 4 nearest Rh (at first 2.60 to 2.62 Å away) move about 0.05 Å inwards, its nearest As (at first 2.94 Å away) moves about 0.05 Å outwards, and its 5 nearest Sb (at first 3.00 to 3.09 Å away) move about 0.05 Å outwards. At a charge of −2, with two unpaired electrons, its 4 nearest Rh (at first 2.60 to 2.62 Å away) move about 0.1 Å outwards, its nearest As (at first 2.94 Å away) moves by under 0.05 Å on average, and its 5 nearest Sb (at first 3.00 to 3.09 Å away) move about 0.1 Å inwards. At a charge of +2, its 4 nearest Rh (at first 2.60 to 2.62 Å away) move about 0.1 Å inwards, its nearest As (at first 2.94 Å away) moves about 0.1 Å outwards, and its 5 nearest Sb (at first 3.00 to 3.09 Å away) move about 0.05 Å outwards. At a charge of −3, with one unpaired electron and 43% of the atoms' spin on four Ti and one Rh, its 4 nearest Rh (at first 2.60 to 2.62 Å away) move about 0.15 Å outwards, its nearest As (at first 2.94 Å away) moves by under 0.05 Å on average, and its 5 nearest Sb (at first 3.00 to 3.09 Å away) move about 0.1 Å inwards.", "That near the valence-band top, and at so high a charge, (+2/+1) may not lie in the gap at all, given the error of the correction for the cell's size.", "The study in r²SCAN has these doubts, which the hybrid hasn't tested. A separate search, for the crystal's doping limits, found this defect lower, with a formation energy at the valence-band top of 1.18 eV at a charge of +2, though perhaps on another site. So a stable charge or a level may be missing or wrong here.", "In r²SCAN another spin lay about as low at a charge of 0, −1 and −2. The hybrid wasn't run with that spin, so such a charge may be more stable than it seems here.", "The charges +1 and −3 are stable by 0.04 eV at most, which is within this method's error, so they may not all be stable.", "The remaining notes are on the crystal's structure and ground state.", "Without spin–orbit coupling, a narrow gap in r²SCAN of a compound of Sb, Te, Hg or Tl can be too wide as well as too narrow."], "on_the_method": {"known_error": "This sort of defect wasn't checked systematically, but donors' levels deeper than 0.1 eV were 0.4 eV from measured ones on average, and anion vacancies' 0.2 eV."}}, "run_times": {"this_property": ["Our DFT code, r²SCAN DFPT permittivity and Born charges with their ground state (24 atoms, 60 k-points, further k-points of its own for the field's response): 6.3 min on 16 vCPUs (Intel Xeon).", "Our DFT code, RPA@r²SCAN dielectric matrix at one q-point with its ground state (24 atoms, 2 k-points, 1,788 empty bands, 150 eV screening cutoff): 80 s on 16 vCPUs (Intel Xeon).", "Our DFT code, DD-RSH-CAM single point (24 atoms, 48 k-points): 6.1 min on 32 vCPUs (Intel Xeon).", "Our DFT code, DD-RSH-CAM's screened stand-in single point with band energies (24 atoms, 48 k-points, bands at 3 k-points): 8.3 min on 32 vCPUs (Intel Xeon).", "Our DFT code, r²SCAN single point (24 atoms, 24 k-points): 48 s on 4 vCPUs (Intel Xeon).", "Our DFT code, HSE06 single point with band energies (24 atoms, 48 k-points, bands at 3 k-points): 10 min on 32 vCPUs (Intel Xeon).", "Our DFT code, r²SCAN single point with band energies (24 atoms, 48 k-points, bands at 4 k-points): 10 s on 16 vCPUs (AMD EPYC).", "Our DFT code, r²SCAN DFPT Γ-point phonons, permittivity and Born charges with their ground state (24 atoms, 60 k-points, further k-points of its own for the field's response): 14 min on 16 vCPUs (Intel Xeon).", "pydefect, finite-size charge corrections, 30 runs: 2 to 4 s each on 4 vCPUs, summing to 66 s.", "Its runs, timed or not, include those on the perfect crystal, and the semilocal search for the defect's structures."]}}